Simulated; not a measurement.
{"formula": "Li3Mn2Cl8", "space_group": "C2/m", "property": "relaxed structure and formation energy", "method": {"name": "r²SCAN+U (U = 1.7 eV on Mn)", "program": "dft", "known_error": "On oxides and halides with a U in our tests, it missed measured formation enthalpies by 0.03 eV per atom and volumes by 1% on average. Its competing phases and elements may have used any of our builds. Put on one zero, their energies agreed within 0.13 meV per atom in nine of ten, but about one magnetic run in fifty ended in another state."}, "notes": ["A learned potential took the relaxation's first steps, and DFT finished it. No distortion of lower symmetry was looked for, except any that an order of spins or orbitals brings, so the crystal may be unstable against one.", "The hull is built from a list of measured and predicted phases of these elements, in the same method. Most of those were relaxed by a learned potential and then loosely by DFT, which in a few left the potential's cell as it was.", "The energies of the metals with a U, and of O₂, F₂ and Cl₂, each have a shift that is fitted to measured formation enthalpies.", "The states at the Fermi level are averaged over about 0.1 eV.", "A label such as Li1 counts that element's sites, in the structure's order.", "The formation energy is relative to bcc Li, Mn's fitted energy and Cl₂'s fitted energy.", "Our list of phases has no other structure of this formula, so none was compared.", "r²SCAN+U can choose the wrong magnetic order, or give one to a crystal that really has none."], "caution": "Some of these results are doubtful; see the notes after them.", "structure": {"cell": {"a": 12.306, "b": 7.345, "c": 6.242, "beta": 106.62}, "sites": [["Li", "2a", 0, 0, 0], ["Li", "4h", 0, 0.2567, 0.5], ["Mn", "4i", 0.2521, 0, 0.5078], ["Cl", "4i", 0.1228, 0, 0.7295], ["Cl", "4i", 0.3748, 0, 0.2824], ["Cl", "8j", 0.1312, 0.2424, 0.2606]], "relaxed_in": "r²SCAN+U (U = 1.7 eV on Mn)", "before_relaxation": {"source": "a calculated one from the Alexandria database", "space_group": "C2/m", "cell": {"a": 12.334, "b": 7.386, "c": 6.377, "beta": 106.75}, "sites": [["Li", "2a", 0, 0, 0], ["Li", "4h", 0, 0.2549, 0.5], ["Mn", "4i", 0.2513, 0, 0.5066], ["Cl", "4i", 0.1251, 0, 0.7252], ["Cl", "4i", 0.3729, 0, 0.2908], ["Cl", "8j", 0.1317, 0.2409, 0.2652]]}}, "values": {"formation_energy_eV_per_atom": -1.678, "energy_above_hull_meV_per_atom": 43, "band_gap_eV": 0.0, "states_at_fermi_level_per_eV_per_atom": 0.43, "unenhanced_sommerfeld_coefficient_mJ_per_K2_per_mol_of_atoms": 1.0, "density_g_per_cm3": 2.55, "volume_Å3_per_atom": 20.79, "magnetic_order": "ferromagnetic", "kind_of_order_is_decided_in_this_method": true, "net_moment_μB_per_formula_unit": 9.0, "dimensions_of_bonding": 3, "is_polar": false, "nearest_neighbours_Å": {"Mn–Cl": 2.34, "Li–Cl": 2.49}, "neighbours": {"Li1": "6 Cl (2 at 2.57 and 4 at 2.63 Å) [LiCl₆ octahedron, angles 85 to 95°]", "Li2": "6 Cl (2 at 2.49, 2 at 2.50 and 2 at 2.58 Å) [LiCl₆ octahedron, angles 86 to 96°]", "Mn": "6 Cl at 2.34 to 2.56 Å [MnCl₆ octahedron, angles 88 to 95°]", "Cl1": "1 Mn at 2.39 Å and 3 Li (1 at 2.57 and 2 at 2.58 Å)", "Cl2": "1 Mn at 2.34 Å and 2 Li at 2.49 Å", "Cl3": "2 Li at 2.50 and 2.63 Å and 2 Mn at 2.54 and 2.56 Å"}, "shortest_distances_of_other_pairs_Å": {"Li–Mn": 3.55, "Li–Li": 3.57, "Mn–Mn": 3.67}, "lowest_mixture_of_other_formulas": [{"formula": "Li2MnCl4", "space_group": "Imma", "share_of_atoms": 0.538, "formation_energy_eV_per_atom": -1.883, "structure_is_from": "the Materials Project"}, {"formula": "LiMnCl4", "space_group": "P-1", "share_of_atoms": 0.462, "formation_energy_eV_per_atom": -1.53, "structure_is_from": "Alexandria"}], "energy_above_that_mixture_meV_per_atom": 43}, "notes_on_the_results": {"notes": ["Through its 6 Cl, Li1 shares edges with 4 Li and 2 Mn, and corners with 6 Mn. Through its 6 Cl, Li2 shares edges with 4 Li and 4 Mn. Through its 6 Cl, Mn shares edges with 5 Li and 2 Mn, and corners with 3 Li.", "The relaxed crystal is itself among the listed phases, one from Alexandria.", "Occupations of the d shells' natural orbitals, out of 1 for each spin, with U = 1.7 eV on Mn: Mn, majority 1.00 × 3, 0.99, 0.83 and minority 0.15, 0.10, 0.04 × 2, 0.02.", "The electrons with a U may settle in several states, and this is the lowest that a search found in this cell.", "The crystal comes out as a metal with its U, which suits insulators: a U favours moments, and an order of charges or orbitals that would open a gap can be missed."]}, "run_times": {"relaxation_and_ground_state": ["The learned potential PET-OMat, first guess at the structure, which DFT may not use (13 atoms): 9 s on 4 vCPUs (AMD EPYC).", "r²SCAN+U single point, 4 runs (13 atoms, spin-polarised): from 6 s (24 k-points, light settings) to 18 s (36 k-points) on 4 vCPUs (AMD EPYC), summing to 38 s.", "r²SCAN+U single point, 22 runs (spin-polarised): from 5 s (13 atoms, 120 k-points, light settings) to 1.8 min (52 atoms, 96 k-points) on 16 vCPUs (AMD EPYC), summing to 6.6 min.", "r²SCAN+U search for the lowest filling of the orbitals, 2 runs (13 atoms, 8 k-points, spin-polarised, light settings): 16 to 19 s each on 4 vCPUs (AMD EPYC).", "r²SCAN+U relaxation (13 atoms, 144 k-points, spin-polarised, 6 steps): 15 s on 16 vCPUs (AMD EPYC).", "r²SCAN+U single point with band energies, 2 runs (13 atoms, 384 k-points, spin-polarised): 22 s (bands at 25 k-points) and 39 s (bands at 284 k-points) on 16 vCPUs (AMD EPYC).", "Together these used 2.2 vCPU-hours."]}}